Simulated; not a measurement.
{"formula": "C10H8ClN", "space_group": "Pca2_1", "property": "spin–orbit splittings at the band edges", "method": {"name": "r²SCAN with spin–orbit coupling", "program": "dft", "known_error": "In our tests on 11 semiconductors with no atom heavier than tellurium, r²SCAN's split-off energies were typically 5% under the measured ones (in Carrier and Wei, arXiv:cond-mat/0403409), while its gaps are usually too narrow, and its spin splittings have had only one test against measurement (Sakano et al., arXiv:1205.3005)."}, "notes": ["The bands, and so the gap, were made self-consistent with spin–orbit coupling, with no atom moved.", "Coordinates of k are in the reciprocal axes of the conventional cell.", "The remaining notes are on the crystal's structure and ground state.", "In a crystal of molecules, the gap in r²SCAN+rVV10 was typically 35 to 45% narrower than by G₀W₀ in our tests."], "values": {"r²SCAN_gap_without_the_coupling_eV": 3.14, "r²SCAN_gap_with_the_coupling_eV": 3.14, "valence_top_at": "near k = (0.42, 0.5, 0)", "conduction_bottom_at": "zone-boundary point k = (0, 0.5, 0)", "valence_spin_splitting_meV": 0, "conduction_spin_splitting_meV": 0, "conduction_spin_splitting_coefficient_α_eV_Å": "under 0.05"}, "structure": {"cell": {"a": 12.311, "b": 5.017, "c": 13.023}, "sites": [["C", "4a", 0.0687, 0.1472, 0], ["C", "4a", 0.0712, 0.0946, 0.1059], ["C", "4a", 0.1048, 0.3203, 0.3618], ["C", "4a", 0.1339, 0.0065, 0.9339], ["C", "4a", 0.1402, 0.9045, 0.1448], ["C", "4a", 0.1584, 0.4211, 0.5448], ["C", "4a", 0.1695, 0.4751, 0.4384], ["C", "4a", 0.2049, 0.8044, 0.9698], ["C", "4a", 0.208, 0.759, 0.078], ["C", "4a", 0.2188, 0.5628, 0.614], ["H", "4a", 0.0148, 0.2984, 0.97], ["H", "4a", 0.018, 0.2072, 0.1561], ["H", "4a", 0.0192, 0.3797, 0.3629], ["H", "4a", 0.1072, 0.1073, 0.3789], ["H", "4a", 0.102, 0.2677, 0.5697], ["H", "4a", 0.1366, 0.3545, 0.2851], ["H", "4a", 0.1448, 0.8635, 0.2265], ["H", "4a", 0.2124, 0.5292, 0.6961], ["N", "4a", 0.2343, 0.6628, 0.4024], ["Cl", "4a", 0.1274, 0.0732, 0.8035]], "relaxed_in": "r²SCAN+rVV10", "starting_structure": "a measured one from the Crystallography Open Database"}, "ground_state": {"method": "r²SCAN+rVV10", "program": "dft", "energy_above_hull_meV_per_atom": 237, "magnetic_order": "none"}, "notes_on_the_results": {"notes": ["Without the coupling, neither edge is a threefold level that lies clear of the other bands, so no split-off energy is given.", "Spins at the valence edge: the band's two branches lie within 1 meV of each other. At the zone-boundary point k = (0.5, 0.5, 0) the level is fourfold, or nearly, so no one linear coefficient describes it.", "Spins at the conduction edge: the band's two branches lie within 1 meV of each other. Near the zone-boundary point k = (0, 0.5, 0) they have no splitting that is linear in k, or one with a coefficient under 0.05 eV Å.", "The remaining notes are on the crystal's structure and ground state.", "Its volume ends 5% smaller than in the measured structure from which it began. The calculation leaves out thermal and zero-point expansion."]}, "run_times": {"this_property": ["r²SCAN single point, 2 runs (80 atoms): 11 s (12 k-points) and 65 s (60 k-points) on 16 vCPUs.", "r²SCAN single point with band energies, 2 runs (80 atoms, 12 k-points): 20 s (bands at 17 k-points) and 45 s (bands at 52 k-points) on 16 vCPUs (AMD EPYC).", "r²SCAN+SOC single point with band energies (80 atoms, 12 k-points, with a search for the band edges over many further k-points): 3.6 min on 16 vCPUs (AMD EPYC).", "Together these used 95 vCPU-minutes."]}}